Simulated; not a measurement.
{"formula": "Sr2MgZn4Ge3", "space_group": "P-4m2", "property": "plasma frequency and Fermi velocity", "method": {"name": "r²SCAN", "program": "The DFT code and BoltzTraP2 26.3.1", "known_error": "In our tests on 28 metals, its plasma frequencies missed the measured ones by 13% in the median and were mostly too high, most of all in the magnets Fe and FeSn, at 1.7 and 2.6 times the measured."}, "notes": ["BoltzTraP2 interpolated the bands from 654 irreducible k-points. The sums over the Fermi surface are at 300 K, without spin–orbit coupling. The plasma frequency is Drude's, unscreened. All electrons are taken to have one mean free path λ, which isn't calculated. Correlations that make electrons heavier are left out."], "values": {"plasma_frequency_eV": 3.47, "rms_fermi_velocity_1e5_m_per_s": 6.4, "resistivity_times_mean_free_path_1e-16_ohm_m2": 29.0, "lowest_plasma_frequency_eV": 1.47, "highest_plasma_frequency_eV": 4.12, "resistivity_times_mean_free_path_along_best_axis_1e-16_ohm_m2": 20.9, "resistivity_times_mean_free_path_along_worst_axis_1e-16_ohm_m2": 129}, "structure": {"cell": {"a": 4.301, "c": 11.121}, "sites": [["Sr", "2g", 0, 0.5, 0.2631], ["Mg", "1a", 0, 0, 0], ["Zn", "1c", 0.5, 0.5, 0.5], ["Zn", "1d", 0, 0, 0.5], ["Zn", "2g", 0, 0.5, 0.8572], ["Ge", "1b", 0.5, 0.5, 0], ["Ge", "2g", 0, 0.5, 0.6312]], "relaxed_in": "r²SCAN", "starting_structure": "a calculated one from the Alexandria database"}, "ground_state": {"method": "r²SCAN", "program": "dft", "energy_above_hull_meV_per_atom": 50, "magnetic_order": "none"}, "notes_on_the_results": {"notes": ["The plasma frequency is 4.12 eV in the ab plane and 1.47 along c, with a root mean square of 3.47. On their own k-mesh, these sums have 0.23 states per eV and atom at the Fermi level.", "The resistivity times λ is 20.9 × 10⁻¹⁶ Ω m² in the ab plane and 129 along c, with a harmonic mean of 29.0."]}, "run_times": {"this_property": ["r²SCAN single point with band energies (10 atoms, 256 k-points, bands at 50 k-points): 23 s on 4 vCPUs (AMD EPYC).", "r²SCAN single point with band energies, 6 runs (10 atoms, 256 k-points): from 14 s (bands at 105 k-points) to 36 s (bands at 320 k-points) on 16 vCPUs (AMD EPYC), summing to 2.5 min.", "BoltzTraP2, band interpolation and Boltzmann transport, 4 runs (10 atoms, 4 bands): from 3 s (50 irreducible k-points) to 9 s (654 irreducible k-points) on 4 vCPUs (AMD EPYC), summing to 22 s.", "Together these used 42 vCPU-minutes."]}}